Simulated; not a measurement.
{"formula": "La2MgNi4Si3", "space_group": "P-4m2", "property": "electric field gradients and quadrupole couplings", "method": {"name": "r²SCAN", "program": "our DFT code", "known_error": "In our tests on 74 crystals, 83 quadrupole couplings of various elements lay typically 10% from the measured ones, and within 25% four times in five, though small ones can be far off."}, "notes": ["The gradients are for atoms at rest. Vzz is the tensor's principal value of largest size. A coupling is the size of eQVzz/h, for the isotope's tabulated quadrupole moment Q (Stone, IAEA, INDC(NDS)-0833, 2021). A site's number counts its element's sites in the structure's order."], "caution": "Some of these results are doubtful; see the notes after them.", "structure": {"cell": {"a": 4.13, "c": 9.779}, "sites": [["La", "2g", 0, 0.5, 0.2581], ["Mg", "1a", 0, 0, 0], ["Ni", "1c", 0.5, 0.5, 0.5], ["Ni", "1d", 0, 0, 0.5], ["Ni", "2g", 0, 0.5, 0.8598], ["Si", "1b", 0.5, 0.5, 0], ["Si", "2g", 0, 0.5, 0.6178]], "relaxed_in": "r²SCAN", "starting_structure": "a calculated one from the Alexandria database"}, "values": {"sites": {"La": {"Vzz_1e21_V_per_m2": -7.4, "asymmetry": 0.62, "Vzz_axis": "at right angles to c", "isotope": "139La", "quadrupole_coupling_size_MHz": 36.8, "highest_NQR_line_MHz": 7.58}, "Mg": {"Vzz_1e21_V_per_m2": 1.31, "asymmetry": 0.0, "isotope": "25Mg", "quadrupole_coupling_size_MHz": 6.28, "highest_NQR_line_MHz": 1.88}, "Ni1": {"Vzz_1e21_V_per_m2": 0.06, "asymmetry": 0.0, "isotope": "61Ni", "quadrupole_coupling_size_MHz": 0.225, "highest_NQR_line_MHz": 0.113}, "Ni2": {"Vzz_1e21_V_per_m2": 0.88, "asymmetry": 0.0, "isotope": "61Ni", "quadrupole_coupling_size_MHz": 3.45, "highest_NQR_line_MHz": 1.72}, "Ni3": {"Vzz_1e21_V_per_m2": 5.79, "asymmetry": 0.47, "isotope": "61Ni", "quadrupole_coupling_size_MHz": 22.7, "highest_NQR_line_MHz": 11.8}, "Si1": {"Vzz_1e21_V_per_m2": -0.4, "asymmetry": 0.0}, "Si2": {"Vzz_1e21_V_per_m2": 0.25, "asymmetry": 0.69}}}, "ground_state": {"method": "r²SCAN", "program": "our DFT code", "energy_above_hull_meV_per_atom": 29, "magnetic_order": "none"}, "notes_on_the_results": {"notes": ["The gradient at Ni1, Ni2 and Ni3 is less sure than the known error says. In our repeats of gradients over 0.3 × 10²¹ V/m² that passed our other checks, our DFT code's and VASP's sizes differed by over a quarter at 17 of 48 sites of Ni and 12 of 44 of Ir, against 4% of all others.", "At Mg, Ni1, Ni2, Ni3, Si1 and Si2, a coarser mesh of k-points may change the gradient by up to a quarter, or by 0.04 × 10²¹ V/m² where it is small."]}, "run_times": {"this_property": ["Our DFT code, r²SCAN single point with electric field gradients (10 atoms, 2,352 k-points): 27 s on 16 vCPUs (AMD EPYC).", "Our DFT code, r²SCAN single point with electric field gradients (10 atoms, 1,152 k-points): 70 s on 4 vCPUs (AMD EPYC).", "Together these used 12 vCPU-minutes."]}}